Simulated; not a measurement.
{"material": "amorphous Ta₀.₇Sm₀.₃O₂.₂ on 4H-SiC", "family": "amorphous insulators on GaN and silicon carbide", "design": {"channel": "4H-SiC", "host": "Ta", "guest": "Sm", "share": 0.3, "nitrogen": 0}, "what": "one periodic stack of amorphous Ta₀.₇Sm₀.₃O₂.₂ and 4H-SiC(0001), with two interfaces", "formula": "Sm9Ta21C120H24O78Si120", "method": "Quenched from the melt with the learned potential PET-MAD, and partly relaxed in r²SCAN (our DFT code) with the channel's inner planes held. The barriers use this stack's line-up, HSE06 edges for the channel, and dielectric-dependent PBE0 edges for the vibrating glass. The channel is two mirrored halves, whose backs are capped with hydrogen and face each other across a gap.", "check_against_measurements": {"summary": "Barriers for holes were compared with 18 photoemission values from three groups, mostly of simple oxides on GaN. A change of insulator within one group's values was 0.63 eV off, against 1.03 eV for predicting no change, but among the metal oxides alone it was hardly better than predicting no change. Barriers for electrons failed the same check (1.6 eV off, no better than no change), and oxynitrides, the interface's own dipole and the other properties are unchecked.", "properties": {"barrier for holes": {"bar": "missed, with an error in a change of 0.63 eV, where 0.5 was allowed and predicting no change gives 1.03", "least_change_taken_as_resolved": "0.65 eV"}}, "failed": {"barrier for electrons": "an error in a change of 1.63 eV, against a bar of 0.50 and 1.60 for predicting no change"}}, "known_limit": "Against 12 measured cases on GaN and SiC, ten of this method's conduction edges were within about 0.8 eV, as often high as low. MgO's was about 3 eV too low, and that of an oxide of Al and Ti 1.5 eV too high. So a change in the barrier for electrons between insulators was no better than predicting none. Where our DFT code holds a lanthanide's 4f shell in the core, it uses pslibrary's PAW files with an added f projector. That projector was set by agreement with VASP, so a repeat in VASP isn't wholly independent.", "caveats": ["The learned potential treated Sm as Y. DFT has Sm with its 4f shell in the core, so the edges leave out any 4f levels.", "By our own rule, a cell is partly crystallised if its cations' strongest Bragg peak is over half a perfect crystal's. Glassy ones have 0.15 to 0.4 of it, and some lie between.", "The hybrid's gaps of these glasses can miss those of real films by about 2 eV either way. Silica's is 9.9 eV against a measured 8.9 (Afanas'ev and Stesmans, 2000), and MgO's barriers on GaN are 2.3 eV for holes and 0.1 for electrons, against a measured 1.2 and 2.8 (Supardan and colleagues, 2019)."], "quench_ps": 13.8, "partly_crystallised": false, "strongest_bragg_peak_of_the_cations": 0.227, "barriers_ev": {"electrons": -0.129, "holes": 2.708}, "r2scan_gap_at_one_k_point_ev": 2.243, "largest_force_left_ev_angstrom": 0.06, "structure_from_learned_potential": {"lattice_angstrom": [[9.228, 5.328, 0.0], [-9.228, 5.328, 0.0], [0.0, 0.0, 46.463]], "sites_fractional": [["Si", 0.0013, 0.5055, 0.5902], ["Si", 0.1654, 0.8363, 0.5885], ["Si", 0.0007, 0.002, 0.5901], ["Si", 0.1668, 0.3337, 0.5923], ["Si", 0.328, 0.6692, 0.5909], ["Si", 0.3334, 0.1704, 0.589], ["Si", 0.4995, 0.5037, 0.589], ["Si", 0.6648, 0.8337, 0.5892], ["Si", 0.5045, 0.006, 0.5912], ["Si", 0.6666, 0.3344, 0.5894], ["Si", 0.8317, 0.6711, 0.5898], ["Si", 0.8348, 0.171, 0.5898], ["C", 0.1658, 0.6692, 0.5754], ["C", 0.3363, 0.0039, 0.5769], ["C", 0.1669, 0.1694, 0.5763], ["C", 0.3317, 0.5028, 0.5773], ["C", 0.4976, 0.8356, 0.5774], ["C", 0.5012, 0.3372, 0.576], ["C", 0.6649, 0.6682, 0.5754], ["C", 0.8324, 0.0024, 0.5768], ["C", 0.6682, 0.1696, 0.576], ["C", 0.8328, 0.5026, 0.577], ["C", 0.9985, 0.8353, 0.5758], ["C", 0.0018, 0.3369, 0.5774], ["Si", 0.1665, 0.6667, 0.5355], ["Si", 0.3342, 0.0007, 0.5359], ["Si", 0.1666, 0.1673, 0.5359], ["Si", 0.3326, 0.5003, 0.5362], ["Si", 0.4991, 0.8337, 0.5362], ["Si", 0.5003, 0.3341, 0.5355], ["Si", 0.6663, 0.6668, 0.5353], ["Si", 0.8332, 0.0005, 0.5359], ["Si", 0.6669, 0.167, 0.5356], ["Si", 0.8334, 0.5005, 0.536], ["Si", 0.9995, 0.8335, 0.5356], ["Si", 0.0006, 0.334, 0.5363], ["C", 0.1667, 0.5, 0.5222], ["C", 0.3333, 0.8333, 0.5222], ["C", 0.1667, 1.0, 0.5222], ["C", 0.3333, 0.3333, 0.5222], ["C", 0.5, 0.6667, 0.5222], ["C", 0.5, 0.1667, 0.5222], ["C", 0.6667, 0.5, 0.5222], ["C", 0.8333, 0.8333, 0.5222], ["C", 0.6667, 1.0, 0.5222], ["C", 0.8333, 0.3333, 0.5222], ["C", 0.0, 0.6667, 0.5222], ["C", 0.0, 0.1667, 0.5222], ["Si", 0.1667, 0.5, 0.4814], ["Si", 0.3333, 0.8333, 0.4814], ["Si", 0.1667, 1.0, 0.4814], ["Si", 0.3333, 0.3333, 0.4814], ["Si", 0.5, 0.6667, 0.4814], ["Si", 0.5, 0.1667, 0.4814], ["Si", 0.6667, 0.5, 0.4814], ["Si", 0.8333, 0.8333, 0.4814], ["Si", 0.6667, 1.0, 0.4814], ["Si", 0.8333, 0.3333, 0.4814], ["Si", 0.0, 0.6667, 0.4814], ["Si", 0.0, 0.1667, 0.4814], ["C", 0.1667, 0.6667, 0.4679], ["C", 0.3333, 0.0, 0.4679], ["C", 0.1667, 0.1667, 0.4679], ["C", 0.3333, 0.5, 0.4679], ["C", 0.5, 0.8333, 0.4679], ["C", 0.5, 0.3333, 0.4679], ["C", 0.6667, 0.6667, 0.4679], ["C", 0.8333, 0.0, 0.4679], ["C", 0.6667, 0.1667, 0.4679], ["C", 0.8333, 0.5, 0.4679], ["C", 0.0, 0.8333, 0.4679], ["C", 0.0, 0.3333, 0.4679], ["Si", 0.1667, 0.6667, 0.4272], ["Si", 0.3333, 0.0, 0.4272], ["Si", 0.1667, 0.1667, 0.4272], ["Si", 0.3333, 0.5, 0.4272], ["Si", 0.5, 0.8333, 0.4272], ["Si", 0.5, 0.3333, 0.4272], ["Si", 0.6667, 0.6667, 0.4272], ["Si", 0.8333, 0.0, 0.4272], ["Si", 0.6667, 0.1667, 0.4272], ["Si", 0.8333, 0.5, 0.4272], ["Si", 0.0, 0.8333, 0.4272], ["Si", 0.0, 0.3333, 0.4272], ["C", 1.0, 0.5, 0.4138], ["C", 0.1667, 0.8333, 0.4138], ["C", 0.0, 0.0, 0.4138], ["C", 0.1667, 0.3333, 0.4138], ["C", 0.3333, 0.6667, 0.4138], ["C", 0.3333, 0.1667, 0.4138], ["C", 0.5, 0.5, 0.4138], ["C", 0.6667, 0.8333, 0.4138], ["C", 0.5, 1.0, 0.4138], ["C", 0.6667, 0.3333, 0.4138], ["C", 0.8333, 0.6667, 0.4138], ["C", 0.8333, 0.1667, 0.4138], ["Si", 1.0, 0.5, 0.373], ["Si", 0.1667, 0.8333, 0.373], ["Si", 0.0, 0.0, 0.373], ["Si", 0.1667, 0.3333, 0.373], ["Si", 0.3333, 0.6667, 0.373], ["Si", 0.3333, 0.1667, 0.373], ["Si", 0.5, 0.5, 0.373], ["Si", 0.6667, 0.8333, 0.373], ["Si", 0.5, 1.0, 0.373], ["Si", 0.6667, 0.3333, 0.373], ["Si", 0.8333, 0.6667, 0.373], ["Si", 0.8333, 0.1667, 0.373], ["C", 0.1667, 0.6667, 0.3595], ["C", 0.3333, 0.0, 0.3595], ["C", 0.1667, 0.1667, 0.3595], ["C", 0.3333, 0.5, 0.3595], ["C", 0.5, 0.8333, 0.3595], ["C", 0.5, 0.3333, 0.3595], ["C", 0.6667, 0.6667, 0.3595], ["C", 0.8333, 0.0, 0.3595], ["C", 0.6667, 0.1667, 0.3595], ["C", 0.8333, 0.5, 0.3595], ["C", 0.0, 0.8333, 0.3595], ["C", 0.0, 0.3333, 0.3595], ["H", 0.1667, 0.6667, 0.3364], ["H", 0.3333, 0.0, 0.3364], ["H", 0.1667, 0.1667, 0.3364], ["H", 0.3333, 0.5, 0.3364], ["H", 0.5, 0.8333, 0.3364], ["H", 0.5, 0.3333, 0.3364], ["H", 0.6667, 0.6667, 0.3364], ["H", 0.8333, 0.0, 0.3364], ["H", 0.6667, 0.1667, 0.3364], ["H", 0.8333, 0.5, 0.3364], ["H", 0.0, 0.8333, 0.3364], ["H", 0.0, 0.3333, 0.3364], ["Si", 0.0021, 0.5018, 0.0011], ["Si", 0.1645, 0.8323, 0.9989], ["Si", 0.9962, 0.0035, 0.9982], ["Si", 0.1685, 0.3372, 0.9999], ["Si", 0.3365, 0.67, 0.0006], ["Si", 0.3351, 0.1718, 0.9987], ["Si", 0.4989, 0.5015, 0.0007], ["Si", 0.6691, 0.8398, 0.9995], ["Si", 0.4972, 0.0003, 0.9983], ["Si", 0.6651, 0.3356, 0.9997], ["Si", 0.8325, 0.6678, 0.0003], ["Si", 0.8312, 0.1668, 0.0003], ["C", 0.1687, 0.6694, 0.0136], ["C", 0.3301, 0.0012, 0.0121], ["C", 0.1665, 0.1686, 0.0122], ["C", 0.3339, 0.5024, 0.0143], ["C", 0.5012, 0.8363, 0.0134], ["C", 0.5, 0.3358, 0.0139], ["C", 0.6668, 0.6693, 0.0127], ["C", 0.8333, 0.0025, 0.0144], ["C", 0.6643, 0.1684, 0.0129], ["C", 0.8334, 0.5013, 0.0135], ["C", 0.9993, 0.8357, 0.0124], ["C", 0.0004, 0.3345, 0.0132], ["Si", 0.1674, 0.6676, 0.0542], ["Si", 0.3325, 0.0002, 0.0533], ["Si", 0.1666, 0.1668, 0.0534], ["Si", 0.3334, 0.5003, 0.0544], ["Si", 0.5005, 0.8342, 0.0539], ["Si", 0.4998, 0.3334, 0.0542], ["Si", 0.6668, 0.6674, 0.0539], ["Si", 0.8333, 0.0003, 0.0542], ["Si", 0.6659, 0.1666, 0.0537], ["Si", 0.833, 0.5, 0.0542], ["Si", 0.0001, 0.8342, 0.0536], ["Si", 0.0001, 0.3332, 0.0541], ["C", 0.1667, 0.5, 0.0676], ["C", 0.3333, 0.8333, 0.0676], ["C", 0.1667, 1.0, 0.0676], ["C", 0.3333, 0.3333, 0.0676], ["C", 0.5, 0.6667, 0.0676], ["C", 0.5, 0.1667, 0.0676], ["C", 0.6667, 0.5, 0.0676], ["C", 0.8333, 0.8333, 0.0676], ["C", 0.6667, 1.0, 0.0676], ["C", 0.8333, 0.3333, 0.0676], ["C", 0.0, 0.6667, 0.0676], ["C", 0.0, 0.1667, 0.0676], ["Si", 0.1667, 0.5, 0.1084], ["Si", 0.3333, 0.8333, 0.1084], ["Si", 0.1667, 1.0, 0.1084], ["Si", 0.3333, 0.3333, 0.1084], ["Si", 0.5, 0.6667, 0.1084], ["Si", 0.5, 0.1667, 0.1084], ["Si", 0.6667, 0.5, 0.1084], ["Si", 0.8333, 0.8333, 0.1084], ["Si", 0.6667, 1.0, 0.1084], ["Si", 0.8333, 0.3333, 0.1084], ["Si", 0.0, 0.6667, 0.1084], ["Si", 0.0, 0.1667, 0.1084], ["C", 0.1667, 0.6667, 0.122], ["C", 0.3333, 0.0, 0.122], ["C", 0.1667, 0.1667, 0.122], ["C", 0.3333, 0.5, 0.122], ["C", 0.5, 0.8333, 0.122], ["C", 0.5, 0.3333, 0.122], ["C", 0.6667, 0.6667, 0.122], ["C", 0.8333, 0.0, 0.122], ["C", 0.6667, 0.1667, 0.122], ["C", 0.8333, 0.5, 0.122], ["C", 0.0, 0.8333, 0.122], ["C", 0.0, 0.3333, 0.122], ["Si", 0.1667, 0.6667, 0.1626], ["Si", 0.3333, 0.0, 0.1626], ["Si", 0.1667, 0.1667, 0.1626], ["Si", 0.3333, 0.5, 0.1626], ["Si", 0.5, 0.8333, 0.1626], ["Si", 0.5, 0.3333, 0.1626], ["Si", 0.6667, 0.6667, 0.1626], ["Si", 0.8333, 0.0, 0.1626], ["Si", 0.6667, 0.1667, 0.1626], ["Si", 0.8333, 0.5, 0.1626], ["Si", 0.0, 0.8333, 0.1626], ["Si", 0.0, 0.3333, 0.1626], ["C", 1.0, 0.5, 0.176], ["C", 0.1667, 0.8333, 0.176], ["C", 0.0, 0.0, 0.176], ["C", 0.1667, 0.3333, 0.176], ["C", 0.3333, 0.6667, 0.176], ["C", 0.3333, 0.1667, 0.176], ["C", 0.5, 0.5, 0.176], ["C", 0.6667, 0.8333, 0.176], ["C", 0.5, 1.0, 0.176], ["C", 0.6667, 0.3333, 0.176], ["C", 0.8333, 0.6667, 0.176], ["C", 0.8333, 0.1667, 0.176], ["Si", 1.0, 0.5, 0.2168], ["Si", 0.1667, 0.8333, 0.2168], ["Si", 0.0, 0.0, 0.2168], ["Si", 0.1667, 0.3333, 0.2168], ["Si", 0.3333, 0.6667, 0.2168], ["Si", 0.3333, 0.1667, 0.2168], ["Si", 0.5, 0.5, 0.2168], ["Si", 0.6667, 0.8333, 0.2168], ["Si", 0.5, 1.0, 0.2168], ["Si", 0.6667, 0.3333, 0.2168], ["Si", 0.8333, 0.6667, 0.2168], ["Si", 0.8333, 0.1667, 0.2168], ["C", 0.1667, 0.6667, 0.2303], ["C", 0.3333, 0.0, 0.2303], ["C", 0.1667, 0.1667, 0.2303], ["C", 0.3333, 0.5, 0.2303], ["C", 0.5, 0.8333, 0.2303], ["C", 0.5, 0.3333, 0.2303], ["C", 0.6667, 0.6667, 0.2303], ["C", 0.8333, 0.0, 0.2303], ["C", 0.6667, 0.1667, 0.2303], ["C", 0.8333, 0.5, 0.2303], ["C", 0.0, 0.8333, 0.2303], ["C", 0.0, 0.3333, 0.2303], ["H", 0.1667, 0.6667, 0.2534], ["H", 0.3333, 0.0, 0.2534], ["H", 0.1667, 0.1667, 0.2534], ["H", 0.3333, 0.5, 0.2534], ["H", 0.5, 0.8333, 0.2534], ["H", 0.5, 0.3333, 0.2534], ["H", 0.6667, 0.6667, 0.2534], ["H", 0.8333, 0.0, 0.2534], ["H", 0.6667, 0.1667, 0.2534], ["H", 0.8333, 0.5, 0.2534], ["H", 0.0, 0.8333, 0.2534], ["H", 0.0, 0.3333, 0.2534], ["O", 0.3571, 0.1955, 0.9637], ["O", 0.0315, 0.767, 0.9078], ["O", 0.2623, 0.9595, 0.8225], ["Sm", 0.693, 0.8871, 0.71], ["Ta", 0.3439, 0.0307, 0.6932], ["Ta", 0.1437, 0.683, 0.6505], ["O", 0.7348, 0.801, 0.7553], ["O", 0.7109, 0.0511, 0.6787], ["Sm", 0.3498, 0.5135, 0.8214], ["Sm", 0.0738, 0.628, 0.7592], ["Ta", 0.4911, 0.3355, 0.6493], ["O", 0.4834, 0.846, 0.8198], ["O", 0.0631, 0.9998, 0.8643], ["O", 0.9398, 0.7003, 0.8494], ["O", 0.6671, 0.508, 0.6662], ["O", 0.8064, 0.126, 0.8104], ["O", 0.8567, 0.8895, 0.9112], ["O", 0.3061, 0.6645, 0.6263], ["O", 0.1972, 0.5021, 0.9122], ["Ta", 0.8203, 0.52, 0.6923], ["Ta", 0.5526, 0.5682, 0.8918], ["O", 0.8749, 0.5216, 0.7321], ["O", 0.6553, 0.3198, 0.625], ["Sm", 0.1477, 0.0809, 0.8204], ["Sm", 0.0292, 0.099, 0.6647], ["Ta", 0.6868, 0.1639, 0.6523], ["O", 0.5052, 0.1788, 0.6716], ["O", 0.342, 0.6605, 0.9651], ["O", 0.8311, 0.8708, 0.6741], ["O", 0.8282, 0.1584, 0.9656], ["O", 0.3544, 0.8652, 0.8758], ["O", 0.9604, 0.4446, 0.7936], ["Ta", 0.937, 0.8332, 0.8828], ["Ta", 0.981, 0.6486, 0.9426], ["Ta", 0.0028, 0.3743, 0.9042], ["O", 0.1708, 0.3323, 0.6272], ["O", 0.6249, 0.4783, 0.7641], ["O", 0.3692, 0.3416, 0.6753], ["Ta", 0.0835, 0.3038, 0.7263], ["Sm", 0.4651, 0.9571, 0.9192], ["O", 0.4831, 0.99, 0.9641], ["O", 0.6828, 0.8571, 0.9647], ["O", 0.3869, 0.3899, 0.916], ["O", 0.9748, 0.3651, 0.8649], ["O", 0.883, 0.6654, 0.7894], ["O", 0.4227, 0.4933, 0.8609], ["O", 0.3023, 0.0463, 0.7365], ["O", 0.1644, 0.8312, 0.6231], ["O", 0.4943, 0.1745, 0.9132], ["Ta", 0.4437, 0.9877, 0.7558], ["O", 0.9153, 0.4822, 0.9153], ["O", 0.2897, 0.8154, 0.7678], ["O", 0.4705, 0.9803, 0.7152], ["O", 0.1719, 0.0442, 0.6918], ["O", 0.1322, 0.3028, 0.8106], ["O", 0.866, 0.8848, 0.8183], ["Ta", 0.7843, 0.689, 0.8231], ["O", 0.9797, 0.6618, 0.6746], ["O", 0.0066, 0.5136, 0.9659], ["O", 0.8156, 0.6795, 0.6243], ["O", 0.0755, 0.0406, 0.7763], ["O", 0.4884, 0.497, 0.9651], ["O", 0.9203, 0.2168, 0.7534], ["O", 0.1483, 0.4866, 0.7425], ["Ta", 0.3209, 0.8337, 0.8375], ["O", 0.9593, 0.1946, 0.9163], ["O", 0.3499, 0.1916, 0.6242], ["O", 0.6578, 0.8169, 0.6242], ["Ta", 0.1003, 0.0232, 0.7377], ["O", 0.9788, 0.0065, 0.9637], ["O", 0.7217, 0.7013, 0.867], ["O", 0.5962, 0.6472, 0.8103], ["O", 0.2132, 0.2492, 0.7376], ["O", 0.6552, 0.344, 0.9645], ["Ta", 0.5618, 0.3474, 0.7943], ["O", 0.091, 0.3121, 0.6865], ["O", 0.789, 0.3423, 0.6777], ["O", 0.3865, 0.3162, 0.8083], ["O", 0.1964, 0.5992, 0.679], ["O", 0.9559, 0.0525, 0.7182], ["O", 0.5997, 0.9542, 0.7577], ["O", 0.1882, 0.3615, 0.9647], ["Ta", 0.9606, 0.269, 0.792], ["O", 0.5443, 0.6914, 0.6777], ["O", 0.4998, 0.501, 0.6254], ["O", 0.7407, 0.6404, 0.7113], ["Sm", 0.9526, 0.5122, 0.8378], ["O", 0.6747, 0.9983, 0.9145], ["O", 0.703, 0.443, 0.8231], ["Ta", 0.8187, 0.0112, 0.9389], ["Sm", 0.6784, 0.8957, 0.7961], ["O", 0.5286, 0.1677, 0.7798], ["O", 0.0122, 0.5261, 0.6253], ["Ta", 0.3344, 0.5097, 0.9412], ["O", 0.277, 0.8715, 0.672], ["O", 0.8397, 0.6589, 0.964], ["O", 0.196, 0.6294, 0.8306], ["O", 0.5342, 0.0267, 0.6264], ["O", 0.83, 0.1796, 0.6257], ["O", 0.1417, 0.8019, 0.9632], ["O", 0.6515, 0.4888, 0.9113], ["Sm", 0.3059, 0.5013, 0.6601], ["Ta", 0.7957, 0.6679, 0.75], ["O", 0.0033, 0.0061, 0.6244], ["Ta", 0.698, 0.7149, 0.6529], ["Ta", 0.5098, 0.3167, 0.9365], ["O", 0.0052, 0.8085, 0.7405], ["O", 0.4943, 0.6689, 0.9152]]}, "structure_after_r2scan": {"lattice_angstrom": [[9.228, 5.328, 0.0], [-9.228, 5.328, 0.0], [0.0, 0.0, 46.463]], "sites_fractional": [["Si", 0.0001, 0.5026, 0.5897], ["Si", 0.164, 0.8342, 0.5888], ["Si", 0.9987, 0.9989, 0.5894], ["Si", 0.1659, 0.3306, 0.5922], ["Si", 0.3272, 0.6666, 0.5906], ["Si", 0.3321, 0.1667, 0.5888], ["Si", 0.4986, 0.5001, 0.589], ["Si", 0.6642, 0.8312, 0.5892], ["Si", 0.5043, 0.0034, 0.5909], ["Si", 0.6653, 0.3314, 0.589], ["Si", 0.8309, 0.6682, 0.5896], ["Si", 0.8347, 0.1688, 0.5891], ["C", 0.1651, 0.6676, 0.5755], ["C", 0.3353, 0.001, 0.5771], ["C", 0.166, 0.1668, 0.5763], ["C", 0.3313, 0.5004, 0.5777], ["C", 0.4972, 0.833, 0.5776], ["C", 0.4997, 0.3342, 0.576], ["C", 0.6641, 0.6657, 0.5756], ["C", 0.831, 0.9999, 0.5765], ["C", 0.6679, 0.1675, 0.5757], ["C", 0.8318, 0.5001, 0.577], ["C", 0.9978, 0.8327, 0.5757], ["C", 0.0018, 0.3351, 0.5772], ["Si", 0.1664, 0.6666, 0.5354], ["Si", 0.334, 0.0001, 0.5359], ["Si", 0.1665, 0.1669, 0.5358], ["Si", 0.3326, 0.4999, 0.5362], ["Si", 0.4991, 0.8332, 0.5361], ["Si", 0.5, 0.3336, 0.5354], ["Si", 0.6661, 0.6663, 0.5353], ["Si", 0.8328, 0.9999, 0.5357], ["Si", 0.6668, 0.1666, 0.5354], ["Si", 0.8332, 0.5001, 0.5359], ["Si", 0.9994, 0.833, 0.5355], ["Si", 0.0008, 0.3337, 0.5361], ["C", 0.1667, 0.5, 0.5222], ["C", 0.3333, 0.8333, 0.5222], ["C", 0.1667, 1.0, 0.5222], ["C", 0.3333, 0.3333, 0.5222], ["C", 0.5, 0.6667, 0.5222], ["C", 0.5, 0.1667, 0.5222], ["C", 0.6667, 0.5, 0.5222], ["C", 0.8333, 0.8333, 0.5222], ["C", 0.6667, 1.0, 0.5222], ["C", 0.8333, 0.3333, 0.5222], ["C", 0.0, 0.6667, 0.5222], ["C", 0.0, 0.1667, 0.5222], ["Si", 0.1667, 0.5, 0.4814], ["Si", 0.3333, 0.8333, 0.4814], ["Si", 0.1667, 1.0, 0.4814], ["Si", 0.3333, 0.3333, 0.4814], ["Si", 0.5, 0.6667, 0.4814], ["Si", 0.5, 0.1667, 0.4814], ["Si", 0.6667, 0.5, 0.4814], ["Si", 0.8333, 0.8333, 0.4814], ["Si", 0.6667, 1.0, 0.4814], ["Si", 0.8333, 0.3333, 0.4814], ["Si", 0.0, 0.6667, 0.4814], ["Si", 0.0, 0.1667, 0.4814], ["C", 0.1667, 0.6667, 0.4679], ["C", 0.3333, 0.0, 0.4679], ["C", 0.1667, 0.1667, 0.4679], ["C", 0.3333, 0.5, 0.4679], ["C", 0.5, 0.8333, 0.4679], ["C", 0.5, 0.3333, 0.4679], ["C", 0.6667, 0.6667, 0.4679], ["C", 0.8333, 0.0, 0.4679], ["C", 0.6667, 0.1667, 0.4679], ["C", 0.8333, 0.5, 0.4679], ["C", 0.0, 0.8333, 0.4679], ["C", 0.0, 0.3333, 0.4679], ["Si", 0.1667, 0.6667, 0.4272], ["Si", 0.3333, 0.0, 0.4272], ["Si", 0.1667, 0.1667, 0.4272], ["Si", 0.3333, 0.5, 0.4272], ["Si", 0.5, 0.8333, 0.4272], ["Si", 0.5, 0.3333, 0.4272], ["Si", 0.6667, 0.6667, 0.4272], ["Si", 0.8333, 0.0, 0.4272], ["Si", 0.6667, 0.1667, 0.4272], ["Si", 0.8333, 0.5, 0.4272], ["Si", 0.0, 0.8333, 0.4272], ["Si", 0.0, 0.3333, 0.4272], ["C", 1.0, 0.5, 0.4138], ["C", 0.1667, 0.8333, 0.4138], ["C", 0.0, 0.0, 0.4138], ["C", 0.1667, 0.3333, 0.4138], ["C", 0.3333, 0.6667, 0.4138], ["C", 0.3333, 0.1667, 0.4138], ["C", 0.5, 0.5, 0.4138], ["C", 0.6667, 0.8333, 0.4138], ["C", 0.5, 1.0, 0.4138], ["C", 0.6667, 0.3333, 0.4138], ["C", 0.8333, 0.6667, 0.4138], ["C", 0.8333, 0.1667, 0.4138], ["Si", 1.0, 0.5, 0.373], ["Si", 0.1667, 0.8333, 0.373], ["Si", 0.0, 0.0, 0.373], ["Si", 0.1667, 0.3333, 0.373], ["Si", 0.3333, 0.6667, 0.373], ["Si", 0.3333, 0.1667, 0.373], ["Si", 0.5, 0.5, 0.373], ["Si", 0.6667, 0.8333, 0.373], ["Si", 0.5, 1.0, 0.373], ["Si", 0.6667, 0.3333, 0.373], ["Si", 0.8333, 0.6667, 0.373], ["Si", 0.8333, 0.1667, 0.373], ["C", 0.1667, 0.6667, 0.3595], ["C", 0.3333, 0.0, 0.3595], ["C", 0.1667, 0.1667, 0.3595], ["C", 0.3333, 0.5, 0.3595], ["C", 0.5, 0.8333, 0.3595], ["C", 0.5, 0.3333, 0.3595], ["C", 0.6667, 0.6667, 0.3595], ["C", 0.8333, 0.0, 0.3595], ["C", 0.6667, 0.1667, 0.3595], ["C", 0.8333, 0.5, 0.3595], ["C", 0.0, 0.8333, 0.3595], ["C", 0.0, 0.3333, 0.3595], ["H", 0.1667, 0.6667, 0.3364], ["H", 0.3333, 0.0, 0.3364], ["H", 0.1667, 0.1667, 0.3364], ["H", 0.3333, 0.5, 0.3364], ["H", 0.5, 0.8333, 0.3364], ["H", 0.5, 0.3333, 0.3364], ["H", 0.6667, 0.6667, 0.3364], ["H", 0.8333, 0.0, 0.3364], ["H", 0.6667, 0.1667, 0.3364], ["H", 0.8333, 0.5, 0.3364], ["H", 0.0, 0.8333, 0.3364], ["H", 0.0, 0.3333, 0.3364], ["Si", 0.0019, 0.4977, 0.0015], ["Si", 0.1649, 0.8287, 0.9993], ["Si", 0.9973, 0.9999, 0.999], ["Si", 0.169, 0.3346, 0.0004], ["Si", 0.3379, 0.6679, 0.0006], ["Si", 0.335, 0.1684, 0.9991], ["Si", 0.5007, 0.4988, 0.0014], ["Si", 0.6695, 0.8368, 0.9999], ["Si", 0.4983, 0.9981, 0.9992], ["Si", 0.6651, 0.3315, 0.9999], ["Si", 0.8335, 0.6645, 0.0005], ["Si", 0.8315, 0.1633, 0.0004], ["C", 0.1693, 0.666, 0.0135], ["C", 0.3302, 0.9983, 0.0123], ["C", 0.1671, 0.1662, 0.0124], ["C", 0.3349, 0.5005, 0.0144], ["C", 0.5017, 0.8338, 0.0136], ["C", 0.5006, 0.3327, 0.014], ["C", 0.6682, 0.6671, 0.0128], ["C", 0.8339, 0.9998, 0.0146], ["C", 0.6656, 0.166, 0.0131], ["C", 0.8335, 0.4981, 0.0135], ["C", 0.0001, 0.8326, 0.0125], ["C", 0.0004, 0.3312, 0.0134], ["Si", 0.1676, 0.667, 0.0542], ["Si", 0.3323, 0.9995, 0.0535], ["Si", 0.1666, 0.1664, 0.0536], ["Si", 0.3336, 0.5001, 0.0545], ["Si", 0.5005, 0.8336, 0.054], ["Si", 0.4999, 0.3328, 0.0543], ["Si", 0.6672, 0.6671, 0.054], ["Si", 0.8333, 0.9999, 0.0543], ["Si", 0.6662, 0.1663, 0.0538], ["Si", 0.8329, 0.4993, 0.0542], ["Si", 0.0001, 0.8335, 0.0537], ["Si", 1.0, 0.3326, 0.0542], ["C", 0.1667, 0.5, 0.0676], ["C", 0.3333, 0.8333, 0.0676], ["C", 0.1667, 1.0, 0.0676], ["C", 0.3333, 0.3333, 0.0676], ["C", 0.5, 0.6667, 0.0676], ["C", 0.5, 0.1667, 0.0676], ["C", 0.6667, 0.5, 0.0676], ["C", 0.8333, 0.8333, 0.0676], ["C", 0.6667, 1.0, 0.0676], ["C", 0.8333, 0.3333, 0.0676], ["C", 0.0, 0.6667, 0.0676], ["C", 0.0, 0.1667, 0.0676], ["Si", 0.1667, 0.5, 0.1084], ["Si", 0.3333, 0.8333, 0.1084], ["Si", 0.1667, 1.0, 0.1084], ["Si", 0.3333, 0.3333, 0.1084], ["Si", 0.5, 0.6667, 0.1084], ["Si", 0.5, 0.1667, 0.1084], ["Si", 0.6667, 0.5, 0.1084], ["Si", 0.8333, 0.8333, 0.1084], ["Si", 0.6667, 1.0, 0.1084], ["Si", 0.8333, 0.3333, 0.1084], ["Si", 0.0, 0.6667, 0.1084], ["Si", 0.0, 0.1667, 0.1084], ["C", 0.1667, 0.6667, 0.122], ["C", 0.3333, 0.0, 0.122], ["C", 0.1667, 0.1667, 0.122], ["C", 0.3333, 0.5, 0.122], ["C", 0.5, 0.8333, 0.122], ["C", 0.5, 0.3333, 0.122], ["C", 0.6667, 0.6667, 0.122], ["C", 0.8333, 0.0, 0.122], ["C", 0.6667, 0.1667, 0.122], ["C", 0.8333, 0.5, 0.122], ["C", 0.0, 0.8333, 0.122], ["C", 0.0, 0.3333, 0.122], ["Si", 0.1667, 0.6667, 0.1626], ["Si", 0.3333, 0.0, 0.1626], ["Si", 0.1667, 0.1667, 0.1626], ["Si", 0.3333, 0.5, 0.1626], ["Si", 0.5, 0.8333, 0.1626], ["Si", 0.5, 0.3333, 0.1626], ["Si", 0.6667, 0.6667, 0.1626], ["Si", 0.8333, 0.0, 0.1626], ["Si", 0.6667, 0.1667, 0.1626], ["Si", 0.8333, 0.5, 0.1626], ["Si", 0.0, 0.8333, 0.1626], ["Si", 0.0, 0.3333, 0.1626], ["C", 1.0, 0.5, 0.176], ["C", 0.1667, 0.8333, 0.176], ["C", 0.0, 0.0, 0.176], ["C", 0.1667, 0.3333, 0.176], ["C", 0.3333, 0.6667, 0.176], ["C", 0.3333, 0.1667, 0.176], ["C", 0.5, 0.5, 0.176], ["C", 0.6667, 0.8333, 0.176], ["C", 0.5, 1.0, 0.176], ["C", 0.6667, 0.3333, 0.176], ["C", 0.8333, 0.6667, 0.176], ["C", 0.8333, 0.1667, 0.176], ["Si", 1.0, 0.5, 0.2168], ["Si", 0.1667, 0.8333, 0.2168], ["Si", 0.0, 0.0, 0.2168], ["Si", 0.1667, 0.3333, 0.2168], ["Si", 0.3333, 0.6667, 0.2168], ["Si", 0.3333, 0.1667, 0.2168], ["Si", 0.5, 0.5, 0.2168], ["Si", 0.6667, 0.8333, 0.2168], ["Si", 0.5, 1.0, 0.2168], ["Si", 0.6667, 0.3333, 0.2168], ["Si", 0.8333, 0.6667, 0.2168], ["Si", 0.8333, 0.1667, 0.2168], ["C", 0.1667, 0.6667, 0.2303], ["C", 0.3333, 0.0, 0.2303], ["C", 0.1667, 0.1667, 0.2303], ["C", 0.3333, 0.5, 0.2303], ["C", 0.5, 0.8333, 0.2303], ["C", 0.5, 0.3333, 0.2303], ["C", 0.6667, 0.6667, 0.2303], ["C", 0.8333, 0.0, 0.2303], ["C", 0.6667, 0.1667, 0.2303], ["C", 0.8333, 0.5, 0.2303], ["C", 0.0, 0.8333, 0.2303], ["C", 0.0, 0.3333, 0.2303], ["H", 0.1667, 0.6667, 0.2534], ["H", 0.3333, 0.0, 0.2534], ["H", 0.1667, 0.1667, 0.2534], ["H", 0.3333, 0.5, 0.2534], ["H", 0.5, 0.8333, 0.2534], ["H", 0.5, 0.3333, 0.2534], ["H", 0.6667, 0.6667, 0.2534], ["H", 0.8333, 0.0, 0.2534], ["H", 0.6667, 0.1667, 0.2534], ["H", 0.8333, 0.5, 0.2534], ["H", 0.0, 0.8333, 0.2534], ["H", 0.0, 0.3333, 0.2534], ["O", 0.3541, 0.1882, 0.9639], ["O", 0.0358, 0.7543, 0.9079], ["O", 0.2759, 0.9484, 0.823], ["Sm", 0.6917, 0.8827, 0.7107], ["Ta", 0.3603, 0.0103, 0.6931], ["Ta", 0.1408, 0.6768, 0.6497], ["O", 0.7407, 0.7884, 0.7568], ["O", 0.7057, 0.0498, 0.6789], ["Sm", 0.3557, 0.5101, 0.8205], ["Sm", 0.0661, 0.6052, 0.7637], ["Ta", 0.4908, 0.3275, 0.6492], ["O", 0.4701, 0.7932, 0.8215], ["O", 0.0653, 0.9849, 0.8666], ["O", 0.941, 0.6796, 0.851], ["O", 0.6609, 0.499, 0.6671], ["O", 0.8245, 0.1217, 0.8126], ["O", 0.8546, 0.8715, 0.9126], ["O", 0.3029, 0.6597, 0.6263], ["O", 0.2068, 0.4985, 0.9133], ["Ta", 0.8233, 0.5159, 0.6915], ["Ta", 0.5537, 0.5536, 0.8919], ["O", 0.8765, 0.5101, 0.7311], ["O", 0.6507, 0.3142, 0.6247], ["Sm", 0.1547, 0.0732, 0.822], ["Sm", 0.0804, 0.113, 0.6623], ["Ta", 0.6905, 0.1612, 0.6512], ["O", 0.5096, 0.1734, 0.6726], ["O", 0.3479, 0.6608, 0.9648], ["O", 0.8367, 0.8706, 0.6735], ["O", 0.8294, 0.1523, 0.9656], ["O", 0.3438, 0.8315, 0.8753], ["O", 0.9366, 0.4172, 0.7961], ["Ta", 0.9365, 0.8178, 0.884], ["Ta", 0.9826, 0.6393, 0.943], ["Ta", 0.0138, 0.3604, 0.9077], ["O", 0.1702, 0.3252, 0.6273], ["O", 0.6278, 0.4623, 0.7639], ["O", 0.3505, 0.3136, 0.6737], ["Ta", 0.0738, 0.2632, 0.728], ["Sm", 0.4618, 0.9197, 0.9212], ["O", 0.4864, 0.989, 0.9651], ["O", 0.6819, 0.8514, 0.9649], ["O", 0.3881, 0.3792, 0.9169], ["O", 0.9971, 0.3397, 0.8687], ["O", 0.8867, 0.6479, 0.789], ["O", 0.4239, 0.4777, 0.8614], ["O", 0.3144, 0.0285, 0.7369], ["O", 0.1599, 0.8288, 0.6236], ["O", 0.4869, 0.1487, 0.9142], ["Ta", 0.4443, 0.9672, 0.7579], ["O", 0.9226, 0.4717, 0.9142], ["O", 0.2942, 0.7951, 0.7709], ["O", 0.472, 0.9481, 0.7169], ["O", 0.1842, 0.0148, 0.6926], ["O", 0.1362, 0.2925, 0.8094], ["O", 0.8819, 0.87, 0.8192], ["Ta", 0.7951, 0.6727, 0.8236], ["O", 0.9789, 0.664, 0.6735], ["O", 0.0053, 0.5032, 0.9659], ["O", 0.8143, 0.6723, 0.6244], ["O", 0.0932, 0.022, 0.7759], ["O", 0.4932, 0.4938, 0.9658], ["O", 0.9016, 0.1659, 0.7544], ["O", 0.1183, 0.425, 0.7536], ["Ta", 0.3136, 0.8069, 0.8372], ["O", 0.9786, 0.1815, 0.9194], ["O", 0.3452, 0.1827, 0.6244], ["O", 0.6573, 0.8136, 0.6245], ["Ta", 0.1137, 0.0023, 0.7374], ["O", 0.9807, 0.9981, 0.9644], ["O", 0.7245, 0.6868, 0.8673], ["O", 0.6091, 0.6323, 0.8108], ["O", 0.222, 0.2305, 0.7365], ["O", 0.6539, 0.3347, 0.9644], ["Ta", 0.5659, 0.332, 0.7945], ["O", 0.0926, 0.3082, 0.6895], ["O", 0.7946, 0.3422, 0.6757], ["O", 0.3935, 0.3036, 0.8083], ["O", 0.1829, 0.5903, 0.6798], ["O", 0.9723, 0.0406, 0.7182], ["O", 0.5999, 0.9359, 0.7599], ["O", 0.1902, 0.3592, 0.9651], ["Ta", 0.9669, 0.2606, 0.7902], ["O", 0.5484, 0.6865, 0.6781], ["O", 0.4991, 0.4925, 0.6257], ["O", 0.7432, 0.6342, 0.7113], ["Sm", 0.9339, 0.4699, 0.8433], ["O", 0.6864, 0.9981, 0.9141], ["O", 0.7014, 0.426, 0.8243], ["Ta", 0.8255, 0.0042, 0.9396], ["Sm", 0.6889, 0.8866, 0.7989], ["O", 0.5313, 0.1491, 0.7811], ["O", 0.0099, 0.5201, 0.625], ["Ta", 0.3429, 0.5042, 0.9424], ["O", 0.3018, 0.8618, 0.6692], ["O", 0.8417, 0.6518, 0.964], ["O", 0.1755, 0.6093, 0.8291], ["O", 0.5352, 0.0237, 0.6261], ["O", 0.8329, 0.1783, 0.625], ["O", 0.1411, 0.7937, 0.9634], ["O", 0.6486, 0.467, 0.9104], ["Sm", 0.3109, 0.5029, 0.6615], ["Ta", 0.7943, 0.6518, 0.75], ["O", 0.9965, 0.997, 0.6236], ["Ta", 0.7046, 0.7161, 0.6526], ["Ta", 0.5066, 0.296, 0.9362], ["O", 0.0062, 0.7913, 0.7405], ["O", 0.5, 0.6605, 0.9151]]}, "definitions": "The barrier for holes is the channel's valence edge less the insulator's, and that for electrons is the insulator's conduction edge less the channel's. By our own rule, the glass's valence edge passes over one filled level for every 20 anions, which in oxides usually puts it 0.2 to 0.7 eV under the highest, and with nitrogen can put it further. Its conduction edge passes over up to as many empty levels that are spread over fewer than ten atoms.", "run_times": ["r²SCAN and HSE06 on the channel's crystal in our DFT code (8 atoms): 8 s on 16 vCPUs (Intel Xeon).", "melt, quench and vibrations of the glass with PET-MAD, 6 runs (96 atoms): 1,750 to 2,171 s each on 4 vCPUs (AMD EPYC).", "r²SCAN relaxation of the glass in our DFT code, 6 runs (96 atoms): 201 to 700 s each on 16 vCPUs (AMD EPYC, Intel Xeon).", "levels of the glass in our DFT code, once with HSE06 and twice with dielectric-dependent PBE0, 6 runs (96 atoms): 224 to 387 s each on 16 vCPUs (AMD EPYC).", "melt and quench of the insulator on the channel with PET-MAD, 10 runs (276 atoms): 1,182 to 1,831 s each on 16 vCPUs (AMD EPYC).", "r²SCAN relaxation of the stack in our DFT code, 10 runs (372 atoms): 240 to 470 s each on 16 vCPUs (AMD EPYC, Intel Xeon)."]}